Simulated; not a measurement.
{"formula": "BaIrIn4", "space_group": "Pmma", "property": "vacancy", "of": {"defect": "In vacancy", "site": ["In", "2f", 0.25, 0.5, 0.0567], "charge": 0}, "method": {"name": "r²SCAN supercell, relaxed in a fixed cell", "program": "dft", "known_error": "In 25 pure metals the vacancy's energy was 0.3 eV from the measured one on average and up to 1.1 eV off; no alloy or metallic compound was checked, and of magnetic compounds only two oxides, whose O vacancies were 0.3 and 0.9 eV too high."}, "notes": ["It is in a supercell of 48 atoms that repeats every 11.8 Å.", "In the compound the chemical potential of In is at most its element's, and wherever it is lower, the vacancy costs less by as much.", "An element's sites are numbered in the order in which the structure lists them.", "The values leave out spin–orbit coupling."], "structure": {"cell": {"a": 8.705, "b": 4.416, "c": 8.006}, "sites": [["Ba", "2e", 0.25, 0, 0.395], ["Ir", "2e", 0.25, 0, 0.8191], ["In", "2a", 0, 0, 0], ["In", "2f", 0.25, 0.5, 0.0567], ["In", "4j", 0.0695, 0.5, 0.7055]], "relaxed_in": "r²SCAN", "starting_structure": "a measured one from the Crystallography Open Database"}, "values": {"formation_energy_with_its_atom_put_in_its_element_eV": 1.36, "the_same_with_no_atom_moved_eV": 1.68, "element_as": "tetragonal In (space group I4/mmm)", "change_of_net_moment_muB": 0.0}, "ground_state": {"method": "r²SCAN", "program": "dft", "energy_above_hull_meV_per_atom": 2, "magnetic_order": "none"}, "notes_on_the_results": {"notes": ["Of the sites that DFT relaxed, the cheapest is In2.", "Relaxing moves the nearest atoms: 2 Ir by 0.13 Å outwards; 8 In by between 0.17 Å inwards and 0.15 Å outwards; 2 Ba by 0.04 Å inwards.", "A learned potential (PET-OMat) gave DFT its first guesses, and found no other low minimum by pushing the atoms around this vacancy. Also relaxed: In3, 0.30 eV higher (its largest move is In's 0.19 Å); In1, 0.48 eV higher (its largest move is In's 0.24 Å). That comparison is only on the relaxation's coarser k-points."]}, "run_times": {"this_property": ["The learned potential PET-OMat, relaxations of a supercell with a vacancy (47 atoms, 3 defect positions): 40 s on 16 vCPUs (AMD EPYC).", "r²SCAN relaxation in a fixed cell, 4 runs (16 k-points, 5 steps): from 35 s (48 atoms) to 43 s (47 atoms) on 16 vCPUs (AMD EPYC), summing to 2.7 min.", "r²SCAN single point, 11 runs: from 18 s (12 atoms, 500 k-points) to 97 s (47 atoms, 5×5×5 k-mesh) on 16 vCPUs (AMD EPYC), summing to 8.5 min.", "r²SCAN single point (12 atoms, 64 k-points): 15 s on 4 vCPUs (AMD EPYC).", "Together these used 3.2 vCPU-hours.", "Its runs, timed or not, include those on the perfect crystal, but not any shared ones behind its element's energy."]}}